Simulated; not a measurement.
{"formula": "Cs4AsBr", "space_group": "C2/c", "property": "Bader charges", "method": {"name": "r²SCAN+rVV10, with Bader's analysis of the density", "program": "our DFT code", "known_error": "In our tests on over 100 crystals, our DFT code's and VASP's mean charges of an element differed by 0.01 e in the median, and by about 0.3 e at most, in perchlorates, where our DFT code's match a calculation with all the electrons."}, "notes": ["A Bader charge is not an oxidation state: in a salt it's usually smaller, and in an alloy it also counts how the atoms share the space.", "Our own script averages the atoms' charges, and gives any maximum of the density on a bond between two like atoms of a non-metal or metalloid to those atoms."], "caution": "The crystal's structure or ground state is in some doubt; see the notes after the results.", "values": {"mean_charges_e": {"Cs": 0.67, "As": -1.85, "Br": -0.84}, "mean_basin_volumes_Å3": {"Cs": 45.3, "As": 62.7, "Br": 42.7}}, "structure": {"cell": {"a": 11.108, "b": 15.768, "c": 8.133, "beta": 122.46}, "sites": [["Cs", "8f", 0.1289, 0.178, 0.0738], ["Cs", "8f", 0.1877, 0.4442, 0.2571], ["As", "4e", 0, 0.6358, 0.25], ["Br", "4e", 0, 0.0084, 0.25]], "relaxed_in": "r²SCAN+rVV10", "starting_structure": "a calculated one from the Alexandria database"}, "ground_state": {"method": "r²SCAN+rVV10", "program": "our DFT code", "energy_above_hull_meV_per_atom": 43, "magnetic_order": "none"}, "notes_on_the_results": {"notes": ["The basins leave out 5% of the cell, where the density is under 0.001 electrons per bohr³.", "The remaining notes are on the crystal's structure and ground state.", "In r²SCAN+rVV10, a gap as narrow as this crystal's is often half the real one, or less."]}, "run_times": {"this_property": ["Our DFT code, r²SCAN+rVV10 single point with Bader charges (12 atoms, 60 k-points): 23 s on 16 vCPUs (Intel Xeon)."]}}